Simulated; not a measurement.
{"formula": "Ba2Si3O8", "space_group": "P2_1", "property": "second-order optical susceptibility", "method": {"name": "r²SCAN perturbation theory to third order, for the electrons at low frequency with the ions held", "program": "The DFT code, with our own scripts for the figures over directions", "known_error": "In our tests on 17 crystals with gaps over 1.5 eV in r²SCAN, a main entry was typically 15% from the one measured with infrared light and at worst 3 times it, in NaNO₂, and small entries were far rougher."}, "notes": ["The response has local fields but no excitons, and keeps r²SCAN's own gap, which is about 5.2 eV on its k-mesh, though a mesh can miss the band edges.", "d is half of χ⁽²⁾, in Voigt's notation with x along a, y along b and z normal to both. Symmetry, and Kleinman's at low frequency, gives the entries that aren't listed, and all change sign in the inverted crystal.", "A powder's d is Kurtz and Perry's root mean square over orientations, which ignores phase matching. The largest d is a size, without its sign.", "Miller's ratio is the powder's d over the cube of the mean linear susceptibility.", "The remaining notes are on the crystal's structure and ground state.", "The gap in r²SCAN is typically 20 to 30% too narrow, by our tests."], "structure": {"cell": {"a": 12.47, "b": 4.693, "c": 13.992, "beta": 93.49}, "sites": [["Ba", "2a", 0.0819, 0, 0.1107], ["Ba", "2a", 0.083, 0.9547, 0.6112], ["Ba", "2a", 0.356, 0.4678, 0.5308], ["Ba", "2a", 0.3568, 0.4554, 0.0329], ["Si", "2a", 0.1498, 0.0221, 0.3886], ["Si", "2a", 0.1506, 0.9311, 0.8884], ["Si", "2a", 0.2236, 0.4323, 0.7752], ["Si", "2a", 0.224, 0.5289, 0.2758], ["Si", "2a", 0.4715, 0.5256, 0.812], ["Si", "2a", 0.475, 0.5268, 0.3123], ["O", "2a", 0.0293, 0.9531, 0.4153], ["O", "2a", 0.0309, 0.0097, 0.9152], ["O", "2a", 0.1409, 0.6031, 0.8424], ["O", "2a", 0.1469, 0.356, 0.3475], ["O", "2a", 0.184, 0.8576, 0.2898], ["O", "2a", 0.1898, 0.1003, 0.7923], ["O", "2a", 0.213, 0.4494, 0.1659], ["O", "2a", 0.2135, 0.499, 0.6644], ["O", "2a", 0.2352, 0.9539, 0.9787], ["O", "2a", 0.2347, 0.9815, 0.4778], ["O", "2a", 0.3428, 0.49, 0.8272], ["O", "2a", 0.3457, 0.4971, 0.3253], ["O", "2a", 0.4649, 0.9468, 0.5886], ["O", "2a", 0.4657, 0.9443, 0.0901], ["O", "2a", 0.4962, 0.8587, 0.7855], ["O", "2a", 0.4986, 0.3592, 0.7136]], "relaxed_in": "r²SCAN", "starting_structure": "a calculated one from the Materials Project"}, "values": {"powder_d_pm_per_V": 0.07, "largest_d_with_pump_and_harmonic_polarised_alike_pm_per_V": 0.14, "light_polarised_for_that_d": "along b", "d_pm_per_V": {"d22": 0.14, "d23": -0.07, "d14": -0.02, "d16": -0.01}, "refractive_indices_for_light_polarised": {"at θ = 83° from z and φ = 0° from x": 1.628, "along b": 1.634, "at θ = 7° from z and φ = 180° from x": 1.653}, "miller_ratio_pm_per_V": 0.014}, "measured": ["Measured on Ba2Si3O8 (P21/c): refractive index 1.625 (at 589 nm, middle principal value).", "Measured on Ba2Si3O8 (P21/c): refractive index 1.645 (powder, at 589 nm, greatest principal value, immersion)."], "ground_state": {"method": "r²SCAN", "program": "dft", "energy_above_hull_meV_per_atom": 0, "magnetic_order": "none"}, "run_times": {"this_property": ["r²SCAN DFPT Raman tensors and χ⁽²⁾ with their ground state (52 atoms, 4 k-points, 32-point k-mesh for the density and further k-points of its own for the field's response): 3.0 min on 16 vCPUs (AMD EPYC)."]}}